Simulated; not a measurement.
{"reaction": "Ga(thd) → Ga + thd", "what": "Loss of thd from (2,2,6,6-tetramethyl-3,5-heptanedionato)gallium as a radical, in the gas", "ligands": {"thd": "2,2,6,6-tetramethyl-3,5-heptanedionato"}, "about": "Each species is calculated as one uncharged molecule in vacuum, in its lowest form found, whatever its form in a real solid, liquid or vapour. Molecules are chosen to fill series, and some have never been made.", "series": ["Loss of thd from M(thd) as a radical, in the gas", "Loss of X from GaX as a radical, in the gas"], "method": {"program": "The DFT code, in Gaussian basis sets, with all electrons and scalar relativity (X2C).", "structures": "Shapes, conformers and spins were searched with the learned potential OrbMol-v2. The lowest few of each spin were then relaxed in PBE0-D3(BJ), which also gave the harmonic vibrations. That used x2c-TZVPPall on C and H, and the energies' basis on other atoms.", "energies": "Single points on those structures, each with a search for lower electronic states, in x2c-TZVPPall (quadruple zeta from K on) with added diffuse functions, and with no counterpoise correction. Open shells are unrestricted, and so is a singlet where that lowers it. Each species has the spin that is lowest in ωB97M-V, which is the main method. ωB97M(2) is a double hybrid.", "CCSD(T)": "On restricted Hartree–Fock orbitals, in x2c-TZVPPall, plus MP2's change on going to x2c-QZVPPall with added diffuse functions. Hf to Hg instead have cc-pwCVTZ-PP and cc-pwCVQZ-PP, with core potentials. The valence is correlated, with any shells just under it, and the rest is frozen. It isn't extrapolated to a complete basis.", "thermal_terms": "An ideal gas at 1 bar, of rigid rotors with PBE0-D3(BJ)'s unscaled harmonic vibrations. The entropy of modes under about 100 cm⁻¹ is damped by Grimme's formula. Only one conformer counts, so entropies and free energies of floppy molecules are rough. All the methods share these terms, and the spin–orbit shift.", "charges_and_bond_orders": "Intrinsic charges and spin populations come from the DFT code's own form of intrinsic atomic orbitals, and bond orders are Wiberg–Mayer indices in similar orbitals.", "spin_orbit_coupling": "Only degenerate radicals' first-order lowering is counted, from their PBE0 orbitals, or for a free atom from the DFT code's built-in PBE atom."}, "check_against_measurements": "This reaction counts as unchecked, as the check had too few cases like it. On 36 measured main-group bond enthalpies (nearly all to H, halogens or alkyls, and none of them to Ga or In), ωB97M-V is off by a mean of 10 kJ/mol (3.1%), and passes the marks that were set beforehand.", "check_of_the_search": "Of 139 random reactions that were searched again, with 2.5 times the effort and other random starts, 0 of 263 species and 2 of 32 saddles came out over 4 kJ/mol lower. The largest fall in a barrier was 41 kJ/mol (13%). The reaction enthalpies moved by a mean of 0.1 kJ/mol (0.04%). That leaves out 1 whose repeat hadn't ended.", "products_less_reactants": {"enthalpy_at_298_K_kJ_per_mol": {"ωB97M-V": 425.7, "PBE0-D3(BJ)": 420.8, "r²SCAN-D4": 426.8, "ωB97M(2)": 434.7, "CCSD(T)": 426.9}, "agreement": "The 5 values agree on its sign. They span 14 kJ/mol, or 3% of ωB97M-V's.", "its_parts_kJ_per_mol": {"ωB97M-V electronic energy": 438.5, "spin–orbit shift": -7.1, "PBE0-D3(BJ) zero-point energy": -9.4, "heating to 298 K": 3.7}, "PBE0-D3(BJ)_entropy_at_298_K_J_per_mol_K": 159, "ωB97M-V_Gibbs_energy_at_1_bar_kJ_per_mol": {"298 K": 378, "500 K": 345, "700 K": 312}, "D3(BJ)_dispersion's_part_of_PBE0's_value_kJ_per_mol": 8.3}, "the_broken_bond_in_PBE0-D3(BJ)": {"ligand": "thd", "binds": "by 2 of its 2 possible donor atoms", "distances_Å": {"Ga–O": [2.022, 2.023]}, "sum_of_those_bonds'_orders": 1.02, "ligand's_intrinsic_charge_e": -0.41, "ligand's_Bader_charge_e": -0.74, "electronic_energy_to_part_the_unrelaxed_fragments_kJ_per_mol": 480, "their_relaxation_afterwards_kJ_per_mol": {"the rest": 0, "the ligand": -48}}, "ceilings_on_the_rate": {"method": "A rough ceiling, as no path was searched: the equilibrium constant, times the rate at which the two products would rejoin if every collision of hard spheres 5 Å across did so, and at most kT/h. A barrier to rejoining, a change of spin or the need to line up makes the real rate lower, perhaps by powers of ten. It's the forward rate alone, in the high-pressure limit, so a small molecule at a reactor's pressure can be far slower, and a surface far faster. The rates aren't checked against measurements, and an error of 10 kJ/mol changes one 8-fold at 300 °C. The methods share their entropies, whose error can be tenfold too, and isn't in the spread.", "200 °C": {"log10_of_the_rate_per_s": {"ωB97M-V": -28.9, "PBE0-D3(BJ)": -28.3, "r²SCAN-D4": -29.0, "ωB97M(2)": -29.9, "CCSD(T)": -29.0}, "spread_across_methods_in_powers_of_ten": 1.5, "in_ωB97M-V": {"set_by": "the products' parting", "ΔH_kJ_per_mol": 427, "log10_of_the_prefactor_of_exp(−ΔH/RT)_per_s": 18.3}}, "300 °C": {"log10_of_the_rate_per_s": {"ωB97M-V": -20.7, "PBE0-D3(BJ)": -20.2, "r²SCAN-D4": -20.8, "ωB97M(2)": -21.5, "CCSD(T)": -20.8}, "spread_across_methods_in_powers_of_ten": 1.3, "in_ωB97M-V": {"set_by": "the products' parting", "ΔH_kJ_per_mol": 428, "log10_of_the_prefactor_of_exp(−ΔH/RT)_per_s": 18.3}}, "400 °C": {"log10_of_the_rate_per_s": {"ωB97M-V": -14.9, "PBE0-D3(BJ)": -14.5, "r²SCAN-D4": -15.0, "ωB97M(2)": -15.6, "CCSD(T)": -15.0}, "spread_across_methods_in_powers_of_ten": 1.1, "in_ωB97M-V": {"set_by": "the products' parting", "ΔH_kJ_per_mol": 429, "log10_of_the_prefactor_of_exp(−ΔH/RT)_per_s": 18.4}}}, "species": [{"species": "Ga(thd)", "name": "(2,2,6,6-tetramethyl-3,5-heptanedionato)gallium", "formula": "C11H19GaO2", "spin": "singlet", "spins_tried": ["singlet", "triplet"], "starts_relaxed": {"by the learned potential": 38, "by DFT, until clearly higher": 3}, "in_PBE0-D3(BJ)": {"bonds_to_the_centre": [{"ligand": "thd", "count": 1, "binds": "by 2 of its 2 possible donor atoms", "distances_Å": {"Ga–O": [2.022, 2.023]}, "sum_of_those_bonds'_orders": 1.02, "ligand's_intrinsic_charge_e": -0.41}], "angles_degrees": {"O–Ga–O": [86]}, "centre's_charge_e": {"intrinsic": 0.41, "Bader": 0.73}, "dipole_moment_D": 2.86, "highest_filled_level_eV": -6.45, "orbital_gap_eV": 5.06, "zero_point_energy_kJ_per_mol": 740.2, "entropy_at_298_K_J_per_mol_K": 532, "strongest_harmonic_infrared_bands_[cm⁻¹,km/mol]": [[1433, 235], [1573, 629], [1625, 528], [3047, 139], [3123, 200]], "atoms_Å": "Ga 0.000 0.000 0.000; C -3.743 0.792 -2.780; C -2.900 2.043 -2.520; C -3.817 3.253 -2.406; C -1.927 2.254 -3.684; C -2.065 1.784 -1.269; O -1.299 0.774 -1.344; C -2.162 2.616 -0.151; C -1.426 2.445 1.023; C -1.584 3.403 2.201; C -2.602 4.509 1.959; C -0.212 4.027 2.469; C -2.014 2.574 3.414; O -0.587 1.510 1.211; H -4.451 0.619 -1.966; H -3.108 -0.088 -2.877; H -4.312 0.915 -3.704; H -4.542 3.140 -1.597; H -3.257 4.176 -2.243; H -4.378 3.368 -3.336; H -2.486 2.388 -4.613; H -1.266 1.395 -3.795; H -1.314 3.144 -3.527; H -2.845 3.443 -0.199; H -2.657 5.146 2.844; H -2.323 5.142 1.115; H -3.602 4.110 1.778; H 0.120 4.627 1.619; H -0.268 4.679 3.343; H 0.533 3.255 2.658; H -2.994 2.120 3.252; H -1.296 1.781 3.615; H -2.081 3.217 4.295"}}, {"species": "Ga", "name": "gallium atom", "formula": "Ga", "spin": "doublet", "⟨S²⟩_in_ωB97M-V": 0.753, "spins_tried": ["doublet", "quartet"], "in_PBE0-D3(BJ)": {"centre's_intrinsic_spin_population": 1.0, "dipole_moment_D": 0.0, "highest_filled_level_eV": -3.76, "orbital_gap_eV": 1.87, "zero_point_energy_kJ_per_mol": 0.0, "entropy_at_298_K_J_per_mol_K": 169, "atoms_Å": "Ga 0.000 0.000 0.000"}}, {"species": "thd", "name": "the neutral radical of the 2,2,6,6-tetramethyl-3,5-heptanedionato ligand", "formula": "C11H19O2", "smiles": "CC(C)(C)C(=O)C=C([O])C(C)(C)C", "spin": "doublet", "⟨S²⟩_in_ωB97M-V": 0.768}], "run_times": ["search over shapes, conformers and spins, with the learned potential OrbMol-v2, 2 runs (32 to 33 atoms): 176 to 181 s each on 4 vCPUs (AMD EPYC).", "PBE0-D3(BJ) relaxations and vibrations, in the DFT code, 2 runs (32 to 33 atoms): 229 to 469 s each on 16 vCPUs (AMD EPYC).", "single points in four functionals, with PBE0's charges and bond orders, in the DFT code, 2 runs (32 to 33 atoms): 104 to 239 s each on 16 vCPUs (AMD EPYC).", "PBE0-D3(BJ) relaxations and vibrations, in the DFT code (1 atoms): 8 s on 4 vCPUs (AMD EPYC).", "single points in four functionals, with PBE0's charges and bond orders, in the DFT code (1 atoms): 12 s on 4 vCPUs (AMD EPYC).", "CCSD(T) in a triple-zeta basis, and MP2 in a quadruple-zeta one, in the DFT code (33 atoms): 64 s on one H100.", "CCSD(T) in a triple-zeta basis, and MP2 in a quadruple-zeta one, in the DFT code (1 atoms): 7 s on 4 vCPUs (AMD EPYC).", "CCSD(T) in a triple-zeta basis, and MP2 in a quadruple-zeta one, in the DFT code (32 atoms): 175 s on one H200.", "PBE0-D3(BJ) single points of the two unrelaxed fragments, in the DFT code (32 atoms): 54 s on 8 vCPUs (AMD EPYC)."]}